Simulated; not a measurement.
{"formula": "CoI2", "space_group": "P-3m1", "property": "the band gap in the modified Becke–Johnson potential, a semilocal stand-in for a hybrid", "method": {"name": "the mBJ potential, starting from the crystal as relaxed in r²SCAN+U+rVV10 (U = 2.3 eV on Co)", "program": "VASP 6.6.1", "run_in": "mBJ", "in_general": "Tran and Blaha's potential (2009) is made for gaps. It is self-consistent on the ground state's structure and magnetic order, without spin–orbit coupling. In our tests against measured gaps, it erred by 0.2 eV without bias for 29 common s–p semiconductors, where r²SCAN was 0.55 too low. mBJ averaged 0.7 too low for wide-gap insulators, 0.4 for empty d shells and 1.3 for copper(I). Open d shells can be far off. VASP gives the potential and its levels, and our own scripts find the band edges.", "caveats": ["The authors of mBJ fitted its two parameters to the measured band gaps of 23 solids, and this crystal may have been among them."]}, "values": {"band_gap_in_mBJ_in_eV": 2.08, "excess_of_the_least_direct_gap_over_the_band_gap_in_mBJ_in_eV": 0.05}, "structure": {"cell": {"a": 4.039, "c": 6.642}, "sites": [["Co", "1a", 0, 0, 0], ["I", "2d", "1/3", "2/3", 0.2357]], "relaxed_in": "r²SCAN+U+rVV10 (U = 2.3 eV on Co)", "starting_structure": "a calculated one from the Materials Project"}, "notes_on_the_results": {"notes": ["Band gap in mBJ, by VASP, on the structure and in the magnetic order that r²SCAN+U+rVV10 gave: 2.08 eV, indirect. The least direct gap is 2.13 eV. That is in the zone of the magnetic cell, which is twice as large as the crystal's primitive cell and folds its bands. It has no U, but was started by a run in r²SCAN with one, in the ground state's filling of the d orbitals, and kept that filling.", "The potential's strength c, which follows from the cell's mean of |∇ρ|/ρ, is 1.25. Becke and Johnson's own potential has c = 1.", "Band gap in r²SCAN+U+rVV10 itself, by our DFT code in the ground state: 2.00 eV, indirect.", "Moments within atomic spheres in mBJ: Co 2.64 μB (r²SCAN+U+rVV10 has 2.62)."]}, "run_times": {"this_calculation": ["VASP, mBJ ground state and band-edge search, including its r²SCAN+U start (6 atoms, 72 k-points, spin-polarised): 2.6 min on 16 vCPUs (AMD EPYC)."]}}